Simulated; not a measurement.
{"formula": "NiGeSe3", "space_group": "C2/m", "property": "infrared spectrum", "method": {"name": "r²SCAN+rVV10, from the harmonic vibrations at Γ and the Born charges, with the response to a field in r²SCAN", "program": "dft", "known_error": "In our tests of r²SCAN on 200 measured infrared and Raman lines of 41 crystals, half of the frequencies were within 1.6% and nine in ten within 7%, soft ones worst, but no intensity was compared with a measurement."}, "notes": ["By symmetry, the optical modes are 10Ag + 5Bg, seen in Raman spectra alone; and 4Au + 8Bu, seen in infrared spectra alone.", "Only a few kinds of bond are examined in naming a mode's motion, so it may also stretch others.", "The lines are at their harmonic, transverse frequencies. Stability away from Γ wasn't calculated. Intensities are areas, averaged over directions and for a mole of the formula as it's written. A relative one has the largest as 100, and is null where symmetry forbids the line. Brackets give the direction of the field that is absorbed. Only the main shares of the kinetic energy are given."], "caution": "The crystal's structure or ground state is in some doubt; see the notes after the results.", "structure": {"cell": {"a": 14.774, "b": 3.513, "c": 9.271, "beta": 104.78}, "sites": [["Ni", "4i", 0.1194, 0, 0.4676], ["Ge", "4i", 0.4133, 0, 0.2017], ["Se", "4i", 0.1303, 0, 0.9699], ["Se", "4i", 0.3159, 0, 0.3728], ["Se", "4i", 0.4204, 0, 0.7003]], "relaxed_in": "r²SCAN+rVV10", "starting_structure": "a calculated one from the Alexandria database"}, "values": {"infrared_active_lines": 12, "strongest_line_cm-1": 262, "its_intensity_km_per_mol": 182, "total_intensity_km_per_mol": 392, "highest_polar_longitudinal_frequency_cm-1": 316, "lines": [{"frequency_cm-1": 37, "symmetry": "Ag", "relative_intensity": null, "raman_active": true, "kinetic_energy": "Se 78%"}, {"frequency_cm-1": 43, "symmetry": "Ag", "relative_intensity": null, "raman_active": true, "kinetic_energy": "Se 65%, Ge 26%"}, {"frequency_cm-1": 49, "symmetry": "Bg", "relative_intensity": null, "raman_active": true, "kinetic_energy": "Se 69%, Ni 28%"}, {"frequency_cm-1": 56, "symmetry": "Ag", "relative_intensity": null, "raman_active": true, "kinetic_energy": "Se 51%, Ni 30%, Ge 19%"}, {"frequency_cm-1": 64, "symmetry": "Bg", "relative_intensity": null, "raman_active": true, "kinetic_energy": "Se 53%, Ge 46%"}, {"frequency_cm-1": 72, "symmetry": "Bu (⊥ b)", "relative_intensity": 0, "raman_active": false, "kinetic_energy": "Se 92%"}, {"frequency_cm-1": 74, "symmetry": "Au (∥ b)", "relative_intensity": 0, "raman_active": false, "kinetic_energy": "Se 58%, Ge 28%"}, {"frequency_cm-1": 94, "symmetry": "Ag", "relative_intensity": null, "raman_active": true, "kinetic_energy": "Se 87%"}, {"frequency_cm-1": 95, "symmetry": "Bu (⊥ b)", "relative_intensity": 3, "raman_active": false, "kinetic_energy": "Se 74%, Ge 17%"}, {"frequency_cm-1": 113, "symmetry": "Ag", "relative_intensity": null, "raman_active": true, "kinetic_energy": "Se 52%, Ni 31%, Ge 17%"}, {"frequency_cm-1": 135, "symmetry": "Bu (⊥ b)", "relative_intensity": 4, "raman_active": false, "kinetic_energy": "Ni 58%, Se 23%, Ge 20%"}, {"frequency_cm-1": 168, "symmetry": "Au (∥ b)", "relative_intensity": 0, "raman_active": false, "kinetic_energy": "Se 100%"}, {"frequency_cm-1": 172, "symmetry": "Bg", "relative_intensity": null, "raman_active": true, "kinetic_energy": "Se 99%"}, {"frequency_cm-1": 177, "symmetry": "Bu (⊥ b)", "relative_intensity": 1, "raman_active": false, "kinetic_energy": "Se 89%"}, {"frequency_cm-1": 207, "symmetry": "Bu (⊥ b)", "relative_intensity": 0, "raman_active": false, "kinetic_energy": "Se 86%"}, {"frequency_cm-1": 208, "symmetry": "Ag", "relative_intensity": null, "raman_active": true, "kinetic_energy": "Se 73%, Ni 25%"}, {"frequency_cm-1": 220, "symmetry": "Ag", "relative_intensity": null, "raman_active": true, "kinetic_energy": "Se 92%"}, {"frequency_cm-1": 256, "symmetry": "Ag", "relative_intensity": null, "raman_active": true, "kinetic_energy": "Ge 53%, Se 28%, Ni 19%", "motion": "stretches Ge–Se"}, {"frequency_cm-1": 262, "symmetry": "Au (∥ b)", "relative_intensity": 100, "raman_active": false, "kinetic_energy": "Ge 52%, Se 48%", "motion": "stretches Ge–Se"}, {"frequency_cm-1": 263, "symmetry": "Bg", "relative_intensity": null, "raman_active": true, "kinetic_energy": "Ge 51%, Se 49%", "motion": "stretches Ge–Se"}, {"frequency_cm-1": 281, "symmetry": "Bu (⊥ b)", "relative_intensity": 24, "raman_active": false, "kinetic_energy": "Ni 37%, Se 33%, Ge 30%", "motion": "stretches Ni–Se and Ge–Se"}, {"frequency_cm-1": 287, "symmetry": "Bg", "relative_intensity": null, "raman_active": true, "kinetic_energy": "Ni 70%, Se 30%", "motion": "stretches Ni–Se"}, {"frequency_cm-1": 288, "symmetry": "Au (∥ b)", "relative_intensity": 15, "raman_active": false, "kinetic_energy": "Ni 70%, Se 30%", "motion": "stretches Ni–Se"}, {"frequency_cm-1": 289, "symmetry": "Ag", "relative_intensity": null, "raman_active": true, "kinetic_energy": "Ni 56%, Se 35%", "motion": "stretches Ni–Se"}, {"frequency_cm-1": 289, "symmetry": "Bu (⊥ b)", "relative_intensity": 16, "raman_active": false, "kinetic_energy": "Se 36%, Ni 35%, Ge 29%", "motion": "stretches Ni–Se and Ge–Se"}, {"frequency_cm-1": 309, "symmetry": "Bu (⊥ b)", "relative_intensity": 52, "raman_active": false, "kinetic_energy": "Ge 61%, Se 39%", "motion": "stretches Ge–Se"}, {"frequency_cm-1": 321, "symmetry": "Ag", "relative_intensity": null, "raman_active": true, "kinetic_energy": "Ge 61%, Se 39%", "motion": "stretches Ge–Se"}]}, "ground_state": {"method": "r²SCAN+rVV10", "program": "dft", "energy_above_hull_meV_per_atom": 49, "magnetic_order": "none"}, "notes_on_the_results": {"notes": ["The Born charges, as means over directions and each element's atoms, are 0.24 for Ni, 2.35 for Ge and −0.86 for Se. A line's dipole needn't follow from the mean Born charges, since their principal values run from −0.39 to 1.22 for Ni and from −2.51 to 0.05 for Se.", "The remaining notes are on the crystal's structure and ground state.", "The crystal's relaxation moved far from the starting structure.", "At its size, the gap in r²SCAN+rVV10 is typically 20 to 40% too narrow, by our tests, and can be under half the real one."]}, "run_times": {"this_property": ["r²SCAN+rVV10 finite-difference Γ-point phonons with their ground state (10 atoms, 120 k-points): 4.2 min on 16 vCPUs (Intel Xeon).", "r²SCAN DFPT permittivity and Born charges with their ground state (10 atoms, 120 k-points, further k-points of its own for the field's response): 87 s on 16 vCPUs (AMD EPYC).", "Together these used 91 vCPU-minutes."]}}